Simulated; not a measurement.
{"formula": "C16H12N2O4PbS", "space_group": "P-1", "property": "electric field gradients and quadrupole couplings", "method": {"name": "r²SCAN+rVV10", "program": "dft", "known_error": "In our tests on 74 crystals, 83 quadrupole couplings of various elements lay typically 10% from the measured ones, and within 25% four times in five, though small ones can be far off."}, "notes": ["The gradients are for atoms at rest. Vzz is the tensor's principal value of largest size. A coupling is the size of eQVzz/h, for the isotope's tabulated quadrupole moment Q (Stone, IAEA, INDC(NDS)-0833, 2021). A site's number counts its element's sites in the structure's order.", "Spin–orbit coupling is left out, which can move the gradients at and beside Pb. In our tests it moved some heavy elements' by next to nothing, and Bi's in Bi₂Se₃ by over half.", "We haven't compared a gradient at Pb with measurement, so the known error doesn't cover it.", "Our tests had no ²H, and no ¹⁴N in a molecule. Where water or a CH₃, NH₃ or NH₄ group turns, a measured coupling is an average, and can be far smaller.", "The remaining notes are on the crystal's structure and ground state.", "The gap in r²SCAN+rVV10 is typically 20 to 30% too narrow, by our tests."], "caution": "Some of these results are doubtful; see the notes after them.", "structure": {"cell": {"a": 8.126, "b": 8.729, "c": 10.749, "alpha": 76.35, "beta": 80.64, "gamma": 78.05}, "sites": [["N", "2i", 0.0672, 0.2391, 0.3542], ["N", "2i", 0.1883, 0.5129, 0.5976], ["H", "2i", 0.0546, 0.0491, 0.7888], ["H", "2i", 0.1821, 0.7308, 0.1672], ["H", "2i", 0.1463, 0.9432, 0.9739], ["H", "2i", 0.234, 0.1204, 0.2299], ["H", "2i", 0.2652, 0.9247, 0.6342], ["H", "2i", 0.3, 0.9549, 0.0696], ["H", "2i", 0.3793, 0.921, 0.4015], ["H", "2i", 0.3547, 0.3079, 0.6575], ["H", "2i", 0.3903, 0.4968, 0.2476], ["H", "2i", 0.4127, 0.3006, 0.1449], ["H", "2i", 0.4975, 0.2909, 0.4332], ["H", "2i", 0.4999, 0.7192, 0.0127], ["Pb", "2i", 0.0608, 0.5364, 0.8324], ["C", "2i", 0.0036, 0.1416, 0.7113], ["C", "2i", 0.0084, 0.2475, 0.4776], ["C", "2i", 0.0757, 0.1336, 0.5825], ["C", "2i", 0.1275, 0.74, 0.2648], ["C", "2i", 0.1289, 0.6256, 0.4975], ["C", "2i", 0.1952, 0.1246, 0.3307], ["C", "2i", 0.1966, 0.6218, 0.368], ["C", "2i", 0.1911, 0.1805, 0.9622], ["C", "2i", 0.2126, 0.0134, 0.5548], ["C", "2i", 0.2529, 0.0014, 0.9759], ["C", "2i", 0.2744, 0.0108, 0.4281], ["C", "2i", 0.3141, 0.3961, 0.5735], ["C", "2i", 0.3331, 0.499, 0.3458], ["C", "2i", 0.3329, 0.6554, 0.9036], ["C", "2i", 0.3918, 0.3856, 0.4486], ["C", "2i", 0.4719, 0.7431, 0.9134], ["O", "2i", 0.0748, 0.2216, 0.0465], ["O", "2i", 0.2589, 0.2734, 0.8684], ["O", "2i", 0.2678, 0.5725, 0.0029], ["O", "2i", 0.2897, 0.6718, 0.7912], ["S", "2i", 0.4224, 0.9569, 0.8517]], "relaxed_in": "r²SCAN+rVV10", "starting_structure": "a measured one from the Crystallography Open Database"}, "values": {"sites": {"N1": {"Vzz_1e21_V_per_m2": -8.0, "asymmetry": 0.16, "Vzz_axis": "at 57° to its shortest bond (to C)", "isotope": "14N", "quadrupole_coupling_size_MHz": 3.95, "highest_NQR_line_MHz": 3.12}, "N2": {"Vzz_1e21_V_per_m2": -7.62, "asymmetry": 0.13, "Vzz_axis": "at 57° to its shortest bond (to C)", "isotope": "14N", "quadrupole_coupling_size_MHz": 3.77, "highest_NQR_line_MHz": 2.94}, "H1": {"Vzz_1e21_V_per_m2": 2.85, "asymmetry": 0.07, "isotope": "2H", "quadrupole_coupling_size_MHz": 0.197, "highest_NQR_line_MHz": 0.151}, "H2": {"Vzz_1e21_V_per_m2": 2.75, "asymmetry": 0.06, "isotope": "2H", "quadrupole_coupling_size_MHz": 0.19, "highest_NQR_line_MHz": 0.145}, "H3": {"Vzz_1e21_V_per_m2": 2.61, "asymmetry": 0.03, "isotope": "2H", "quadrupole_coupling_size_MHz": 0.181, "highest_NQR_line_MHz": 0.137}, "H4": {"Vzz_1e21_V_per_m2": 2.75, "asymmetry": 0.06, "isotope": "2H", "quadrupole_coupling_size_MHz": 0.19, "highest_NQR_line_MHz": 0.145}, "H5": {"Vzz_1e21_V_per_m2": 2.65, "asymmetry": 0.07, "isotope": "2H", "quadrupole_coupling_size_MHz": 0.183, "highest_NQR_line_MHz": 0.141}, "H6": {"Vzz_1e21_V_per_m2": 2.7, "asymmetry": 0.05, "isotope": "2H", "quadrupole_coupling_size_MHz": 0.186, "highest_NQR_line_MHz": 0.142}, "H7": {"Vzz_1e21_V_per_m2": 2.89, "asymmetry": 0.06, "isotope": "2H", "quadrupole_coupling_size_MHz": 0.2, "highest_NQR_line_MHz": 0.153}, "H8": {"Vzz_1e21_V_per_m2": 2.67, "asymmetry": 0.07, "isotope": "2H", "quadrupole_coupling_size_MHz": 0.184, "highest_NQR_line_MHz": 0.141}, "H9": {"Vzz_1e21_V_per_m2": 2.81, "asymmetry": 0.04, "isotope": "2H", "quadrupole_coupling_size_MHz": 0.194, "highest_NQR_line_MHz": 0.148}, "H10": {"Vzz_1e21_V_per_m2": 2.79, "asymmetry": 0.04, "isotope": "2H", "quadrupole_coupling_size_MHz": 0.193, "highest_NQR_line_MHz": 0.147}, "H11": {"Vzz_1e21_V_per_m2": 2.88, "asymmetry": 0.05, "isotope": "2H", "quadrupole_coupling_size_MHz": 0.199, "highest_NQR_line_MHz": 0.152}, "H12": {"Vzz_1e21_V_per_m2": 2.7, "asymmetry": 0.03, "isotope": "2H", "quadrupole_coupling_size_MHz": 0.187, "highest_NQR_line_MHz": 0.141}, "Pb": {"Vzz_1e21_V_per_m2": -19.8, "asymmetry": 0.68}, "C1": {"Vzz_1e21_V_per_m2": 3.12, "asymmetry": 0.34}, "C2": {"Vzz_1e21_V_per_m2": 2.24, "asymmetry": 0.82}, "C3": {"Vzz_1e21_V_per_m2": 2.86, "asymmetry": 0.13}, "C4": {"Vzz_1e21_V_per_m2": 3.01, "asymmetry": 0.38}, "C5": {"Vzz_1e21_V_per_m2": 2.2, "asymmetry": 0.91}, "C6": {"Vzz_1e21_V_per_m2": 3.4, "asymmetry": 0.63}, "C7": {"Vzz_1e21_V_per_m2": 2.95, "asymmetry": 0.13}, "C8": {"Vzz_1e21_V_per_m2": 3.71, "asymmetry": 0.21}, "C9": {"Vzz_1e21_V_per_m2": 4.12, "asymmetry": 0.17}, "C10": {"Vzz_1e21_V_per_m2": 2.32, "asymmetry": 0.23}, "C11": {"Vzz_1e21_V_per_m2": 2.92, "asymmetry": 0.17}, "C12": {"Vzz_1e21_V_per_m2": 3.47, "asymmetry": 0.69}, "C13": {"Vzz_1e21_V_per_m2": 3.86, "asymmetry": 0.16}, "C14": {"Vzz_1e21_V_per_m2": 3.83, "asymmetry": 0.35}, "C15": {"Vzz_1e21_V_per_m2": 2.99, "asymmetry": 0.13}, "C16": {"Vzz_1e21_V_per_m2": 2.18, "asymmetry": 0.47}, "O1": {"Vzz_1e21_V_per_m2": -12.4, "asymmetry": 0.57, "isotope": "17O", "quadrupole_coupling_size_MHz": 7.69, "highest_NQR_line_MHz": 2.18}, "O2": {"Vzz_1e21_V_per_m2": -11.5, "asymmetry": 0.63, "isotope": "17O", "quadrupole_coupling_size_MHz": 7.13, "highest_NQR_line_MHz": 2.01}, "O3": {"Vzz_1e21_V_per_m2": -12.4, "asymmetry": 0.4, "isotope": "17O", "quadrupole_coupling_size_MHz": 7.65, "highest_NQR_line_MHz": 2.23}, "O4": {"Vzz_1e21_V_per_m2": 9.62, "asymmetry": 0.81, "isotope": "17O", "quadrupole_coupling_size_MHz": 5.95, "highest_NQR_line_MHz": 1.62}, "S": {"Vzz_1e21_V_per_m2": -27.4, "asymmetry": 0.58, "isotope": "33S", "quadrupole_coupling_size_MHz": 46.0, "highest_NQR_line_MHz": 24.3}}}, "ground_state": {"method": "r²SCAN+rVV10", "program": "dft", "energy_above_hull_meV_per_atom": 201, "magnetic_order": "none"}, "notes_on_the_results": {"notes": ["By Löwdin's projections, N1's p orbital along the axis of Vzz holds 1.54 electrons, and the two across it 1.18 each on average; N2's p orbital along the axis of Vzz holds 1.53 electrons, and the two across it 1.18 each on average. These counts move charge from anions to cations, so they compare only between sites with like neighbours, and to about 0.03 electron. In our tests such counts followed large changes of a gradient, but not always those of about 10%.", "Where the asymmetry is near 1, Vzz's sign and axis say little."]}, "run_times": {"this_property": ["r²SCAN+rVV10 single point with electric field gradients (72 atoms, 60 k-points): 39 s on 16 vCPUs (AMD EPYC).", "r²SCAN+rVV10 single point (72 atoms, 60 k-points): 70 s on 16 vCPUs (AMD EPYC).", "Together these used 29 vCPU-minutes."]}}